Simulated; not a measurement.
{"formula": "Mg2SnO4", "space_group": "Imma", "property": "lattice thermal conductivity", "of": {"temperature_K": 600}, "method": {"name": "the phonons' Boltzmann equation with three-phonon, four-phonon and isotope scattering, and wave-like tunnelling between branches, on forces from r²SCAN", "program": "The DFT code, phono3py 4.13 and FourPhonon 1.3, with our own scripts for the force constants", "known_error": "In our test of r²SCAN near 300 K on 44 crystals that are bonded in three dimensions, it lay typically 13% above single crystals' measured values and 50% above polycrystals', and one in ten was off by a factor of 2."}, "notes": ["The crystal is taken as perfectly ordered, and any mixing of its elements on one kind of site, as in a solid solution, would usually lower the conductivity, and greatly if their masses differ widely.", "The conductivity is a mean over directions, for the perfect lattice as it is at 0 K, whether or not that survives to this temperature.", "The force constants were fitted to the forces in 100 randomly displaced supercells, with Born charges found by perturbation theory with r²SCAN.", "The strongest bonds set the cubic forces' share, which says little of a loosely held atom.", "The carriers' medians are weighted by the heat that each mode carries, and that of the free path needn't be the product of the other two. These medians follow whichever modes still carry the heat, so more scattering can raise them.", "Branches are counted from the lowest at each wavevector.", "The phonons' mesh has 630 wavevectors, and a listed mode's share of the heat is that of all its equivalent wavevectors together. The modes nearest Γ also stand for the longer waves that the mesh misses, so their shares, and those of the lowest frequencies, depend on the mesh.", "Tunnelling between branches is in the conductivity, and is left out of the shares of the heat and of the medians.", "The grains' walls are taken to scatter every phonon. The values by axis within one grain have the bulk crystal's tunnelling.", "An element's sites are numbered in the order in which the structure lists them.", "Wavevectors q are in the reciprocal axes of the conventional cell.", "The values leave out spin–orbit coupling.", "The remaining notes are on the crystal's structure and ground state.", "The gap in r²SCAN is typically 20 to 30% too narrow, by our tests."], "caution": "The crystal's structure or ground state is in some doubt; see the notes after the results.", "values": {"conductivity_W_per_m_K": 11, "conductivity_by_axis_W_per_m_K": {"a": 9.6, "b": 13, "c": 9.3}, "isotopically_pure_conductivity_W_per_m_K": 11, "conductivity_in_100_nm_grains_W_per_m_K": 6.7, "conductivity_by_axis_within_one_100_nm_grain_W_per_m_K": {"a": 5.7, "b": 8.5, "c": 5.8}, "frequency_below_which_heat_is_carried_in_100_nm_grains_cm-1": {"50%": 105, "90%": 319}, "percent_of_heat_by_the_lowest_three_branches_in_100_nm_grains": 64, "lattice_thermal_diffusivity_mm2_per_s": 3.2, "isochoric_heat_capacity_MJ_per_m3_K": 3.31, "heat_carriers": {"median_free_path_nm": 46, "median_speed_km_per_s": 3.9, "median_lifetime_ps": 11, "percent_of_heat_capacity_that_carries_half_the_heat": 0.63}, "frequency_below_which_heat_is_carried_cm-1": {"50%": 79, "90%": 250}, "percent_of_heat_by_frequency_cm-1": {"0 to 50": 24, "50 to 100": 39, "100 to 150": 17, "150 to 200": 6, "200 to 250": 4, "250 to 300": 3, "300 to 350": 3, "over 350": 5}, "percent_of_heat_by_branch": {"1": 23, "2": 33, "3": 21, "4": 3, "5": 3, "6": 3, "7 to 42": 14}, "modes_that_carry_the_most_heat": [{"branch": 2, "at": "q = (1/9, 1/7, 1/5)", "equivalent_wavevectors": 8, "frequency_cm-1": 56, "speed_km_per_s": 4.4, "lifetime_ps": 38, "percent_of_heat": 3.4}, {"branch": 3, "at": "q = (0, 1/7, 0)", "equivalent_wavevectors": 2, "frequency_cm-1": 61, "speed_km_per_s": 7.8, "lifetime_ps": 34, "percent_of_heat": 3.4}, {"branch": 2, "at": "q = (1/9, 0, 0)", "equivalent_wavevectors": 2, "frequency_cm-1": 26, "speed_km_per_s": 4.3, "lifetime_ps": 140, "percent_of_heat": 3.1}, {"branch": 3, "at": "q = (1/9, 0, 0)", "equivalent_wavevectors": 2, "frequency_cm-1": 42, "speed_km_per_s": 6.8, "lifetime_ps": 48, "percent_of_heat": 2.6}, {"branch": 1, "at": "q = (1/9, 1/7, 0)", "equivalent_wavevectors": 4, "frequency_cm-1": 43, "speed_km_per_s": 4.4, "lifetime_ps": 51, "percent_of_heat": 2.6}, {"branch": 1, "at": "q = (0, 0, 1/5)", "equivalent_wavevectors": 2, "frequency_cm-1": 33, "speed_km_per_s": 4.2, "lifetime_ps": 76, "percent_of_heat": 2.2}, {"branch": 2, "at": "q = (0, 1/7, 0)", "equivalent_wavevectors": 2, "frequency_cm-1": 36, "speed_km_per_s": 4.6, "lifetime_ps": 60, "percent_of_heat": 2.1}, {"branch": 3, "at": "q = (1/9, 0, 1/5)", "equivalent_wavevectors": 4, "frequency_cm-1": 70, "speed_km_per_s": 6.8, "lifetime_ps": 17, "percent_of_heat": 2.1}], "heat_capacity_weighted_anharmonic_linewidth_percent_of_frequency": 2.0, "cubic_forces_at_classical_thermal_displacements_percent_of_harmonic": 22, "four_phonon_percent_of_heat_carrying_phonons_scattering": 6, "tunnelling_percent_of_conductivity": 6}, "structure": {"cell": {"a": 6.046, "b": 6.216, "c": 8.596}, "sites": [["Mg", "4c", 0.25, 0.25, 0.25], ["Mg", "4e", 0, 0.25, 0.6371], ["Sn", "4a", 0, 0, 0], ["O", "8h", 0, 0.0181, 0.2357], ["O", "8i", 0.2334, 0.25, 0.0037]], "relaxed_in": "r²SCAN", "starting_structure": "a calculated one from the Materials Project"}, "ground_state": {"method": "r²SCAN", "program": "dft", "energy_above_hull_meV_per_atom": 10, "magnetic_order": "none"}, "notes_on_the_results": {"notes": ["The conductivity would be 6% higher without four-phonon scattering, and unchanged in the relaxation-time approximation.", "Our own correction for the longest sound waves, which phono3py's mesh samples poorly, gives 14% of the conductivity.", "Tunnelling isn't calculated again for the mean values without four-phonon scattering, with one isotope of each element and in grains, but is held at 0.58 W/(m K).", "By the fitted force constants, the lowest optical mode at Γ is 123 cm⁻¹, moving the atoms mostly along a, with 85% of its kinetic energy on Sn; and the lowest mode of the waves that double the cell, at q = (1/2, 0, 1/2), is 85 cm⁻¹, with 66% of its kinetic energy on Sn, 22% on O (11% on O1 and 11% on O2) and 12% on Mg.", "A separate calculation of its harmonic spectrum, by frozen waves, found no imaginary mode at its own wavevectors.", "The remaining notes are on the crystal's structure and ground state.", "The crystal lies 10 meV per atom above another structure of this formula, one from Alexandria in space group P4_122."]}, "run_times": {"this_property": ["Drawing of randomly displaced supercells: 2 s on 4 vCPUs (AMD EPYC).", "r²SCAN single point, 78 runs: from 12 s (42 atoms, 4 k-points) to 36 s (70 atoms, 4 k-points) on 4 vCPUs (AMD EPYC), summing to 28 min.", "r²SCAN single point, 26 runs: from 8 s (56 atoms, 2×2×2 k-mesh) to 16 s (70 atoms, 12 k-points) on 16 vCPUs (AMD EPYC), summing to 4.9 min.", "r²SCAN DFPT permittivity and Born charges with their ground state (14 atoms, 4×4×4 k-mesh, further k-points of its own for the field's response): 10 s on 16 vCPUs (AMD EPYC).", "phono3py and FourPhonon, phonon Boltzmann transport with three-phonon scattering and randomly sampled four-phonon processes, after a fit of force constants to given forces (14 atoms, 630 three-phonon q-points): 3.3 min on 16 vCPUs (AMD EPYC).", "Together these used 4.1 vCPU-hours."]}}